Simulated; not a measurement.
{"formula": "MgFeP", "space_group": "Pnma", "property": "electric field gradients and quadrupole couplings", "method": {"name": "r²SCAN", "program": "dft", "known_error": "In our tests on 74 crystals, none a known magnet or with a U, 83 quadrupole couplings lay typically 10% from the measured ones, but small ones can be far off, and in four salts with nearly degenerate d orbitals Fe's Mössbauer splittings were mostly 1.6 to 3 times too large."}, "notes": ["The gradients are for atoms at rest. Vzz is the tensor's principal value of largest size. A coupling is the size of eQVzz/h, for the isotope's tabulated quadrupole moment Q (Stone, IAEA, INDC(NDS)-0833, 2021).", "The gradients are those of the magnetic state, whose order, uneven filling of the orbitals or slight distortion can give a site a gradient or an asymmetry that the structure's symmetry forbids. Where it makes a site's atoms differ, the largest is given. An NQR line leaves out the hyperfine field of that order, which would split it.", "The remaining notes are on the crystal's structure and ground state.", "r²SCAN puts the magnetic metals Cr, Fe and Co too low in energy beside many of their compounds, so one that has been made can seem unstable, most of all where that element is among its competing phases.", "r²SCAN can give a metal moments that are too large, or that the real one lacks, and can choose the wrong order."], "caution": "Some of these results are doubtful; see the notes after them.", "structure": {"cell": {"a": 6.497, "b": 3.694, "c": 7.144}, "sites": [["Mg", "4c", 0.0343, 0.25, 0.1736], ["Fe", "4c", 0.1172, 0.25, 0.5554], ["P", "4c", 0.2586, 0.25, 0.8693]], "relaxed_in": "r²SCAN", "starting_structure": "a calculated one from the Open Quantum Materials Database"}, "values": {"sites": {"Mg": {"Vzz_1e21_V_per_m2": -0.93, "asymmetry": 0.37, "Vzz_axis": "at 21° to its shortest bond (to P)", "isotope": "25Mg", "quadrupole_coupling_size_MHz": 4.47, "highest_NQR_line_MHz": 1.31}, "Fe": {"Vzz_1e21_V_per_m2": -1.59, "asymmetry": 0.33}, "P": {"Vzz_1e21_V_per_m2": 0.81, "asymmetry": 0.18}}}, "ground_state": {"method": "r²SCAN", "program": "dft", "energy_above_hull_meV_per_atom": 103, "magnetic_order": "antiferromagnetic"}, "notes_on_the_results": {"notes": ["At Fe and P, a coarser mesh of k-points may change the gradient by up to a quarter, or by 0.04 × 10²¹ V/m² where it is small.", "The remaining notes are on the crystal's structure and ground state.", "Another structure of this formula, one from OQMD in space group P4/nmm, lies 56 meV per atom below the crystal."]}, "run_times": {"this_property": ["r²SCAN single point with electric field gradients, 2 runs (12 atoms, spin-polarised): 34 s (500 k-points) and 1.7 min (1,092 k-points) on 16 vCPUs."]}}